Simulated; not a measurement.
{"formula": "LaY2Mg", "space_group": "P4/mmm", "property": "Bader charges", "method": {"name": "r²SCAN, with Bader's analysis of the density", "program": "our DFT code", "known_error": "In our tests on over 100 crystals, our DFT code's and VASP's mean charges of an element differed by 0.01 e in the median, and by about 0.3 e at most, in perchlorates, where our DFT code's match a calculation with all the electrons."}, "notes": ["A Bader charge is not an oxidation state: in a salt it's usually smaller, and in an alloy it also counts how the atoms share the space.", "Our own script averages the atoms' charges, and gives any maximum of the density on a bond between two like atoms of a non-metal or metalloid to those atoms.", "Electrons between the atoms, as in an electride, count as an atom's unless the density has a maximum there.", "The remaining notes are on the crystal's structure and ground state.", "r²SCAN can give a metal moments that are too large, or that the real one lacks, and can choose the wrong order."], "structure": {"cell": {"a": 3.818, "c": 8.774}, "sites": [["La", "1a", 0, 0, 0], ["Y", "2h", 0.5, 0.5, 0.2818], ["Mg", "1b", 0, 0, 0.5]], "relaxed_in": "r²SCAN", "starting_structure": "a calculated one from the Alexandria database"}, "values": {"mean_charges_e": {"La": 0.04, "Y": 0.53, "Mg": -1.0}, "mean_basin_volumes_Å3": {"La": 37.0, "Y": 28.8, "Mg": 32.4}, "electrons_outside_the_atoms_per_formula_unit": 0.09}, "ground_state": {"method": "r²SCAN", "program": "our DFT code", "energy_above_hull_meV_per_atom": 19, "magnetic_order": "antiferromagnetic"}, "notes_on_the_results": {"notes": ["The density has maxima away from the nuclei, whose 0.09 electrons per formula unit belong to no atom."]}, "run_times": {"this_property": ["Our DFT code, r²SCAN single point with Bader charges, 2 runs (8 atoms, 324 k-points, spin-polarised): 49 to 57 s each on 4 vCPUs (AMD EPYC)."]}}